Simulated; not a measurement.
{"subject": "A step of wet etching: the Sn–O bond of Sn(OH)F₂–OSn(OH)₃, attacked in water by H₃PO₄, with 3 further water molecules", "context": "The cluster is a free molecule that stands for one site of SnO₂, with no lattice to hold it. A metal starts with at most four neighbours here, fewer than it has in many solids, and so may react far more easily than its film. Its levels include its uptake of water, which is taken to be fast, so they aren't like for like with a nonmetal's. It can take up only the case's own few waters, which it shares with any second metal, so it may still have too few. The etchant is met in hot phosphoric acid. Clusters and etchants are crossed systematically, so this needn't be a workable etch, and one step's rate isn't a film's etch rate.", "cluster_smiles": "[OH][Sn]([OH])([OH])[O:2][Sn:1]([OH])([F])[F]", "etchant_smiles": "[OH:3]P(O)(O)=O", "numbered_atoms": "1 is the centre, 2 leaves it, and 3 or an atom like it attacks. Protons on N, O, S and halogens are free to move, so the names are of the starting forms.", "total_charge": 0, "method": {"search": "A learned potential (OrbMol-v2), with a correction for the solvent that we fitted to DFT, searched at random for the complexes, intermediates and saddles, with protons passing directly or by way of the other molecules. It kept only paths on which the named etchant breaks the named bond, though a water may bind the centre too, and which leave the cluster's other bonds whole. So an attack by another of the molecules, on another bond or on a capping group may be faster. It also left out structures with a further bridge to a metal, which can be much lower. Most of that search ran on a quicker network that we taught to copy the potential, which then refined the lowest. A second search tried more of the waters on each metal, and other ways of sharing them and their protons, at the minima and saddles of the likelier paths, and a third did so again at those that then seemed to decide the barrier. DFT converged those that seemed clearly lower, and ωB97M-V chose among them. B3LYP-D4 binds each of a metal's ligands about 10 kJ/mol more weakly than ωB97M-V. That, and its liking for H₃O⁺, were then allowed for in choosing those forms, the paths and the side wells. All structures are closed shells, so no path by way of radicals, or of the solid's own electrons and holes, was searched.", "structures_and_vibrations": "B3LYP-D4 in PySCF, in a C-PCM continuum of water with SMD's radii (but at least 2 Å for metals), then converged the lowest candidates, followed each saddle downhill to both its ends by relaxations in short steps, and gave the vibrations, by differences of its forces. Its basis is def2-SVP on H to F, and def2-TZVP on heavier atoms without the main groups' f functions, with diffuse functions on N, chalcogens and halogens. Every structure, vibration and energy here is from DFT or beyond. ", "energies": "Final energies are single points by PySCF, in the def2-TZVPD basis with density fitting, in SMD's continuum of water at 25 °C, with SMD18's radii for Br and I and at least 2 Å for each metal. Elements past Kr have def2's scalar-relativistic core potentials, and there is no other relativity, no spin–orbit coupling and no counterpoise correction. The second continuum is C-PCM, with 1.2 times the van der Waals radii (1.32 Å for H, and at least 2.4 Å for metals) and no surface tensions. The values in a vacuum are on the same structures. There most ions with two or more negative charges don't bind their last electrons, which only the basis holds in. CCSD(T) is a composite estimate of its basis limit in a vacuum, with ωB97M-V's solvation energy added: Hartree–Fock in quadruple zeta, MP2's correlation extrapolated from triple and quadruple zeta (both by PySCF), and Psi4's DLPNO-CCSD(T) less its local MP2 in triple zeta, with its normal cut-offs, but for a tight one on pairs and looser ones on triples. The bases are jun-cc-pV(n+d)Z for H, B to F and Al to Cl, cc-pwCVnZ for the d block, and aug-cc-pwCVnZ less its highest diffuse shell for the heavier p block, with core potentials from Cu on. The d block's outer cores and the heavier p block's d shells are correlated, and other cores are frozen. On 14 small reactions of ours, the local approximation was 0.014 eV (0.6% of their mean size) from canonical CCSD(T) on average, and at most 0.04 eV (3%), and bound every complex a little too weakly.", "charges_and_bond_orders": "Charges, Wiberg's bond orders (both in intrinsic atomic orbitals) and frontier levels are ωB97M-V's in SMD. Atoms are numbered by their lines in that point's own structure, and angles are in degrees.", "free_energies": "A free energy adds to each method's energy the zero-point and thermal terms of a rigid rotor and harmonic oscillator, with Grimme's free-rotor entropy for soft modes, at 1 mol/L. Each state is the lowest arrangement that was found for it, with no symmetry number or entropy of conformers, so values are for one bond. Changes of conformer and of hydrogen bonds, the moves of protons away from an intermediate's centre or within the reactants' and products' complexes, and a metal's uptake of water are all taken to be fast.", "barriers_and_rates": "The barrier is the largest rise in free energy along the path, from the separate reactants, their complex, or any intermediate that is reached before that rise's top. B3LYP-D4, with estimated thermal terms, judges which minima off the path are so reached. But where such a minimum seemed deep enough to raise the barrier, and its way in lay within about 30 kJ/mol of that top, ωB97M-V at 25 °C settles it for all methods. Every method's barrier is along the path that is lowest by ωB97M-V, which needn't be its own lowest. Rates are Eyring's, with no tunnelling or recrossing. The continuum is that of pure water at 25 °C at every temperature, which is a rough stand-in for a hot or concentrated bath, and its own entropy is counted in the energy. Bringing molecules together costs a gas's entropy here, so a barrier from the separate reactants probably grows too fast with temperature, by roughly 15 kJ/mol in 100 K, and these rates give no reliable activation energy."}, "known_errors": "These calculations missed their check against measurements, in every method. On 31 measured rates of molecules in water, ωB97M-V's barriers are 13 kJ/mol (17%) off on average, which is over a hundredfold in rate. It orders 49 of 53 clearly different pairs of molecules' rates rightly, but its differences are about as far off as the measured ones are large. Against 19 etch rates of Si, Ge and their compounds, each taken as one site's barrier, it's 27 kJ/mol (30%) off, and orders only 16 of 21 clear pairs rightly, so it doesn't predict selectivities. Its 22 activation energies are 30 kJ/mol (51%) too low on average. No molecule tested an oxidation, fluoride's attack on Si, or any bond of Si or Ge but Si–O, and nothing tested HfO₂, ZrO₂, a low-k film or any III–V compound but AlN. For metals, ωB97M-V's barriers are 15 kJ/mol (29%) too low on average for eight exchanges on dissolved Al and Ga. Against nine etch rates of metals' oxides they are 44 (54%) too low, and order only 8 of 14 clear pairs rightly. In our own tests, three new searches in place of the one, with an earlier and less thorough way of following them up, moved 102 barriers by 4 kJ/mol (6%) on average, 13 of them by over 10, and by at most 26. Converging and vibrating the structures again in a triple-zeta basis on every atom moved 21 smaller cases' barriers by 1.2 kJ/mol (1.4%) on average, and by at most 4. The forces leave out the grid's response. Adding it, on a finer grid, moved 34 structures' free energies by 0.3 kJ/mol on average (0.4% of a typical barrier), and by at most 3.", "separate_reactants": {"about": "The zero of every level is the cluster alone at 1 mol/L, and the etchant together with its waters at 1 mol/L, each in the continuum. Its metal has taken up no more water there, so the other levels include any that it then binds.", "cluster": {"centre": "Sn6", "centre's_charge": 2.15, "centre's_neighbours": [{"atoms": "Sn6–O5", "group": "O(Sn), which leaves", "length_ang": 1.95, "bond_order": 0.75, "charge": -1.01, "hydrogen_bonds_accepted": 0}, {"atoms": "Sn6–O7", "group": "OH", "length_ang": 1.96, "bond_order": 0.76, "charge": -0.9, "hydrogen_bonds_accepted": 0, "angle_from_the_leaving_atom": 114}, {"atoms": "Sn6–F8", "group": "F", "length_ang": 1.946, "bond_order": 0.57, "charge": -0.62, "hydrogen_bonds_accepted": 0, "angle_from_the_leaving_atom": 110}, {"atoms": "Sn6–F9", "group": "F", "length_ang": 1.945, "bond_order": 0.58, "charge": -0.62, "hydrogen_bonds_accepted": 0, "angle_from_the_leaving_atom": 110}], "highest_filled_eV": -11.677, "lowest_empty_eV": -0.953}, "etchant_with_its_waters": {"molecules": "H₃PO₄ + 3 H₂O", "highest_filled_eV": -11.023, "imaginary_modes_counted_as_real_per_cm": ["14i"]}}, "mechanism": "binding first: the metal takes a new group, beside its waters or in place of one, and the bond breaks afterwards", "lowest_path_found": [{"point": "the reactants' complex", "molecules": "Sn₂H₁₀O₈F₂ + H₃PO₄", "free_energy_at_25_C_kJ_per_mol": {"ωB97M-V": -119.9, "PBE0-D3(BJ)": -111.2, "r²SCAN-D4": -133.3, "LC-ωPBE-D3(BJ)": -120.4, "ωB97M-V in C-PCM": -116.7}, "energy_without_thermal_terms_by_ωB97M-V_kJ_per_mol": -210.6, "centre": "Sn6", "centre's_charge": 2.08, "centre's_neighbours": [{"atoms": "Sn6–O5", "group": "OH(Sn), which leaves", "length_ang": 2.094, "bond_order": 0.45, "charge": -0.85, "hydrogen_bonds_accepted": 0}, {"atoms": "Sn6–O4", "group": "OH", "length_ang": 2.024, "bond_order": 0.58, "charge": -0.87, "hydrogen_bonds_accepted": 1, "angle_from_the_leaving_atom": 91}, {"atoms": "Sn6–O7", "group": "OH₂", "length_ang": 2.162, "bond_order": 0.36, "charge": -0.71, "hydrogen_bonds_accepted": 0, "angle_from_the_leaving_atom": 88}, {"atoms": "Sn6–F8", "group": "F", "length_ang": 1.983, "bond_order": 0.5, "charge": -0.66, "hydrogen_bonds_accepted": 0, "angle_from_the_leaving_atom": 171}, {"atoms": "Sn6–F9", "group": "F", "length_ang": 1.987, "bond_order": 0.5, "charge": -0.66, "hydrogen_bonds_accepted": 0, "angle_from_the_leaving_atom": 92}, {"atoms": "Sn6–O15", "group": "OH₂", "length_ang": 2.153, "bond_order": 0.38, "charge": -0.71, "hydrogen_bonds_accepted": 0, "angle_from_the_leaving_atom": 85}]}, {"point": "saddle 1", "what": "Between the two ends of its descents, Sn6–O13 forms.", "unstable_mode_per_cm": "70i", "that_mode_mostly_changes": ["Sn6–O13"], "free_energy_at_25_C_kJ_per_mol": {"ωB97M-V": -107.5, "PBE0-D3(BJ)": -93.5, "r²SCAN-D4": -118.3, "LC-ωPBE-D3(BJ)": -105.2, "ωB97M-V in C-PCM": -111.3}, "energy_without_thermal_terms_by_ωB97M-V_kJ_per_mol": -189.0, "centre": "Sn6", "centre's_charge": 2.05, "centre's_neighbours": [{"atoms": "Sn6–O5", "group": "OH(Sn), which leaves", "length_ang": 2.07, "bond_order": 0.48, "charge": -0.83, "hydrogen_bonds_accepted": 0}, {"atoms": "Sn6–O7", "group": "OH", "length_ang": 1.978, "bond_order": 0.7, "charge": -0.92, "hydrogen_bonds_accepted": 0, "angle_from_the_leaving_atom": 109}, {"atoms": "Sn6–F8", "group": "F", "length_ang": 2.045, "bond_order": 0.41, "charge": -0.63, "hydrogen_bonds_accepted": 1, "angle_from_the_leaving_atom": 83}, {"atoms": "Sn6–F9", "group": "F", "length_ang": 2.034, "bond_order": 0.42, "charge": -0.62, "hydrogen_bonds_accepted": 1, "angle_from_the_leaving_atom": 86}, {"atoms": "Sn6–O13", "group": "O(P)", "length_ang": 2.982, "bond_order": 0.07, "charge": -1.0, "hydrogen_bonds_accepted": 2, "angle_from_the_leaving_atom": 72}, {"atoms": "Sn6–O15", "group": "OH", "length_ang": 1.976, "bond_order": 0.71, "charge": -0.92, "hydrogen_bonds_accepted": 0, "angle_from_the_leaving_atom": 136}]}, {"point": "intermediate 1", "what": "an intermediate with the bond whole, and a new group other than water on the metal", "molecules": "Sn₂H₁₃PO₁₂F₂", "free_energy_at_25_C_kJ_per_mol": {"ωB97M-V": -158.0, "PBE0-D3(BJ)": -137.5, "r²SCAN-D4": -165.5, "LC-ωPBE-D3(BJ)": -157.2, "ωB97M-V in C-PCM": -155.8}, "energy_without_thermal_terms_by_ωB97M-V_kJ_per_mol": -250.6, "centre": "Sn6", "centre's_charge": 2.06, "centre's_neighbours": [{"atoms": "Sn6–O5", "group": "OH(Sn), which leaves", "length_ang": 2.115, "bond_order": 0.4, "charge": -0.85, "hydrogen_bonds_accepted": 0}, {"atoms": "Sn6–O7", "group": "OH", "length_ang": 2.033, "bond_order": 0.56, "charge": -0.89, "hydrogen_bonds_accepted": 1, "angle_from_the_leaving_atom": 82}, {"atoms": "Sn6–F8", "group": "F", "length_ang": 1.988, "bond_order": 0.49, "charge": -0.67, "hydrogen_bonds_accepted": 0, "angle_from_the_leaving_atom": 88}, {"atoms": "Sn6–F9", "group": "F", "length_ang": 1.986, "bond_order": 0.5, "charge": -0.66, "hydrogen_bonds_accepted": 0, "angle_from_the_leaving_atom": 179}, {"atoms": "Sn6–O13", "group": "O(P)", "length_ang": 2.052, "bond_order": 0.49, "charge": -1.0, "hydrogen_bonds_accepted": 0, "angle_from_the_leaving_atom": 87}, {"atoms": "Sn6–O15", "group": "OH₂", "length_ang": 2.197, "bond_order": 0.34, "charge": -0.72, "hydrogen_bonds_accepted": 0, "angle_from_the_leaving_atom": 95}]}, {"point": "held point 1", "what": "No clearly lower saddle was found for this part, in which Sn6–O5 breaks. So B3LYP-D4 held that bond at a series of lengths, and relaxed each structure from its neighbour, starting from an arrangement that the learned potential had searched for. This is that scan's highest point.", "scan's_lengths_ang": [2.13, 2.21, 2.36, 2.52, 2.68, 2.84, 3.0, 3.16, 3.33, 3.49], "scan's_B3LYP-D4_energies_above_a_minimum_with_the_bond_whole_kJ_per_mol": [29.6, 28.8, 32.8, 39.4, 46.3, 51.9, 56.3, 59.8, 61.4, 61.3], "free_energy_at_25_C_kJ_per_mol": {"ωB97M-V": -107.7, "PBE0-D3(BJ)": -92.1, "r²SCAN-D4": -118.2, "LC-ωPBE-D3(BJ)": -105.3, "ωB97M-V in C-PCM": -112.5}, "energy_without_thermal_terms_by_ωB97M-V_kJ_per_mol": -195.4, "centre": "Sn6", "centre's_charge": 2.06, "centre's_neighbours": [{"atoms": "Sn6–O5", "group": "OH(Sn), which leaves", "length_ang": 3.328, "bond_order": 0.04, "charge": -0.86, "hydrogen_bonds_accepted": 1}, {"atoms": "Sn6–O7", "group": "OH", "length_ang": 1.977, "bond_order": 0.7, "charge": -0.92, "hydrogen_bonds_accepted": 0, "angle_from_the_leaving_atom": 177}, {"atoms": "Sn6–F8", "group": "F", "length_ang": 1.997, "bond_order": 0.49, "charge": -0.66, "hydrogen_bonds_accepted": 0, "angle_from_the_leaving_atom": 78}, {"atoms": "Sn6–F9", "group": "F", "length_ang": 2.024, "bond_order": 0.43, "charge": -0.63, "hydrogen_bonds_accepted": 1, "angle_from_the_leaving_atom": 90}, {"atoms": "Sn6–O13", "group": "O(P)", "length_ang": 2.036, "bond_order": 0.51, "charge": -0.98, "hydrogen_bonds_accepted": 0, "angle_from_the_leaving_atom": 73}, {"atoms": "Sn6–O15", "group": "OH", "length_ang": 2.009, "bond_order": 0.62, "charge": -0.85, "hydrogen_bonds_accepted": 1, "angle_from_the_leaving_atom": 66}]}, {"point": "the products' complex", "molecules": "SnH₆PO₇F₂⁻ + SnH₇O₅⁺", "free_energy_at_25_C_kJ_per_mol": {"ωB97M-V": -133.9, "PBE0-D3(BJ)": -123.7, "r²SCAN-D4": -152.2, "LC-ωPBE-D3(BJ)": -135.9, "ωB97M-V in C-PCM": -146.4}, "energy_without_thermal_terms_by_ωB97M-V_kJ_per_mol": -217.2, "centre": "Sn6", "centre's_charge": 2.05, "centre's_neighbours": [{"atoms": "Sn6–O5", "group": "OH(Sn), which leaves", "length_ang": 6.078, "bond_order": 0, "charge": -0.93, "hydrogen_bonds_accepted": 0}, {"atoms": "Sn6–O3", "group": "OH₂", "length_ang": 2.19, "bond_order": 0.35, "charge": -0.71, "hydrogen_bonds_accepted": 0}, {"atoms": "Sn6–O7", "group": "OH", "length_ang": 2.036, "bond_order": 0.54, "charge": -0.86, "hydrogen_bonds_accepted": 1}, {"atoms": "Sn6–F8", "group": "F", "length_ang": 1.994, "bond_order": 0.49, "charge": -0.67, "hydrogen_bonds_accepted": 0}, {"atoms": "Sn6–F9", "group": "F", "length_ang": 1.992, "bond_order": 0.49, "charge": -0.66, "hydrogen_bonds_accepted": 0}, {"atoms": "Sn6–O13", "group": "O(P)", "length_ang": 2.116, "bond_order": 0.41, "charge": -0.99, "hydrogen_bonds_accepted": 0}, {"atoms": "Sn6–O15", "group": "OH", "length_ang": 2.048, "bond_order": 0.52, "charge": -0.83, "hydrogen_bonds_accepted": 1}]}], "barrier": {"at_25_C_kJ_per_mol": {"ωB97M-V": 50.2, "PBE0-D3(BJ)": 45.4, "r²SCAN-D4": 47.4, "LC-ωPBE-D3(BJ)": 51.8, "ωB97M-V in C-PCM": 51.8}, "range_over_the_methods_kJ_per_mol": 6.4, "that_range_as_percent_of_ωB97M-V's_barrier": 13, "by_ωB97M-V_it_runs": "from intermediate 1 to held point 1", "its_parts_by_ωB97M-V_kJ_per_mol": {"energy_in_a_vacuum": -85.0, "the_continuum": 140.2, "zero_point_energy": -5.5, "thermal_enthalpy": -0.6, "minus_T_times_entropy": 1.2}, "the_same_rise_by_the_structures'_B3LYP-D4_kJ_per_mol": 56.4}, "rates": [{"celsius": 25, "barrier_by_ωB97M-V_kJ_per_mol": 50.2, "log10_of_the_rate_per_second_with_1_mol_per_L_of_etchant": {"ωB97M-V": 4.0, "PBE0-D3(BJ)": 4.8, "r²SCAN-D4": 4.5, "LC-ωPBE-D3(BJ)": 3.7, "ωB97M-V in C-PCM": 3.7}}, {"celsius": 80, "barrier_by_ωB97M-V_kJ_per_mol": 50.4, "log10_of_the_rate_per_second_with_1_mol_per_L_of_etchant": {"ωB97M-V": 5.4, "PBE0-D3(BJ)": 6.1, "r²SCAN-D4": 5.8, "LC-ωPBE-D3(BJ)": 5.2, "ωB97M-V in C-PCM": 5.1}}, {"celsius": 160, "barrier_by_ωB97M-V_kJ_per_mol": 50.8, "log10_of_the_rate_per_second_with_1_mol_per_L_of_etchant": {"ωB97M-V": 6.8, "PBE0-D3(BJ)": 7.4, "r²SCAN-D4": 7.2, "LC-ωPBE-D3(BJ)": 6.6, "ωB97M-V in C-PCM": 6.5}}], "other_minima": [{"point": "intermediate 2", "what": "an intermediate with the bond whole, and a new group other than water on the metal", "molecules": "Sn₂H₁₁PO₁₁F₂ + H₂O", "free_energy_at_25_C_kJ_per_mol": {"ωB97M-V": -149.4, "PBE0-D3(BJ)": -131.6, "r²SCAN-D4": -158.2, "LC-ωPBE-D3(BJ)": -147.5, "ωB97M-V in C-PCM": -164.3}, "energy_without_thermal_terms_by_ωB97M-V_kJ_per_mol": -238.4, "centre": "Sn6", "centre's_charge": 2.05, "centre's_neighbours": [{"atoms": "Sn6–O5", "group": "OH(Sn), which leaves", "length_ang": 2.102, "bond_order": 0.41, "charge": -0.86, "hydrogen_bonds_accepted": 0}, {"atoms": "Sn6–O7", "group": "OH", "length_ang": 2.018, "bond_order": 0.58, "charge": -0.87, "hydrogen_bonds_accepted": 1, "angle_from_the_leaving_atom": 86}, {"atoms": "Sn6–F8", "group": "F", "length_ang": 1.978, "bond_order": 0.51, "charge": -0.66, "hydrogen_bonds_accepted": 0, "angle_from_the_leaving_atom": 90}, {"atoms": "Sn6–F9", "group": "F", "length_ang": 1.988, "bond_order": 0.5, "charge": -0.66, "hydrogen_bonds_accepted": 0, "angle_from_the_leaving_atom": 176}, {"atoms": "Sn6–O10", "group": "O(P)", "length_ang": 2.138, "bond_order": 0.41, "charge": -1.02, "hydrogen_bonds_accepted": 0, "angle_from_the_leaving_atom": 86}, {"atoms": "Sn6–O12", "group": "O(P)", "length_ang": 2.185, "bond_order": 0.34, "charge": -0.99, "hydrogen_bonds_accepted": 1, "angle_from_the_leaving_atom": 85}]}], "ways_into_side_wells": [{"from": "intermediate 1", "to": "intermediate 2", "point": "saddle 2", "what": "Between the two ends of its descents, Sn6–O12 forms.", "unstable_mode_per_cm": "61i", "that_mode_mostly_changes": ["Sn6–O12"], "free_energy_at_25_C_kJ_per_mol": {"ωB97M-V": -120.1, "PBE0-D3(BJ)": -107.3, "r²SCAN-D4": -130.9, "LC-ωPBE-D3(BJ)": -121.2, "ωB97M-V in C-PCM": -131.6}, "energy_without_thermal_terms_by_ωB97M-V_kJ_per_mol": -203.1, "centre": "Sn6", "centre's_charge": 2.09, "centre's_neighbours": [{"atoms": "Sn6–O5", "group": "OH(Sn), which leaves", "length_ang": 2.08, "bond_order": 0.45, "charge": -0.86, "hydrogen_bonds_accepted": 0}, {"atoms": "Sn6–O7", "group": "OH", "length_ang": 1.991, "bond_order": 0.64, "charge": -0.86, "hydrogen_bonds_accepted": 1, "angle_from_the_leaving_atom": 86}, {"atoms": "Sn6–F8", "group": "F", "length_ang": 1.988, "bond_order": 0.51, "charge": -0.65, "hydrogen_bonds_accepted": 0, "angle_from_the_leaving_atom": 177}, {"atoms": "Sn6–F9", "group": "F", "length_ang": 1.962, "bond_order": 0.54, "charge": -0.64, "hydrogen_bonds_accepted": 0, "angle_from_the_leaving_atom": 91}, {"atoms": "Sn6–O10", "group": "O(P)", "length_ang": 2.015, "bond_order": 0.56, "charge": -0.99, "hydrogen_bonds_accepted": 0, "angle_from_the_leaving_atom": 88}, {"atoms": "Sn6–O12", "group": "O(P)", "length_ang": 3.127, "bond_order": 0.04, "charge": -1.03, "hydrogen_bonds_accepted": 1, "angle_from_the_leaving_atom": 77}]}, {"from": "intermediate 2", "to": "an intermediate with the bond whole, and a new group other than water on the metal", "point": "saddle 3", "what": "Between the two ends of its descents, H22 moves from O5 to O16 and H25 moves from O16 to O15.", "unstable_mode_per_cm": "505i", "that_mode_mostly_changes": ["O15–H25", "O16–H25"], "free_energy_at_25_C_kJ_per_mol": {"ωB97M-V": -117.1, "PBE0-D3(BJ)": -106.5, "r²SCAN-D4": -137.7, "LC-ωPBE-D3(BJ)": -119.3, "ωB97M-V in C-PCM": -132.6}, "energy_without_thermal_terms_by_ωB97M-V_kJ_per_mol": -199.0, "centre": "Sn6", "centre's_charge": 2.02, "centre's_neighbours": [{"atoms": "Sn6–O5", "group": "O(Sn), which leaves", "length_ang": 2.022, "bond_order": 0.54, "charge": -1.0, "hydrogen_bonds_accepted": 1}, {"atoms": "Sn6–O7", "group": "OH", "length_ang": 2.035, "bond_order": 0.56, "charge": -0.88, "hydrogen_bonds_accepted": 1, "angle_from_the_leaving_atom": 89}, {"atoms": "Sn6–F8", "group": "F", "length_ang": 1.988, "bond_order": 0.49, "charge": -0.67, "hydrogen_bonds_accepted": 0, "angle_from_the_leaving_atom": 92}, {"atoms": "Sn6–F9", "group": "F", "length_ang": 1.998, "bond_order": 0.49, "charge": -0.67, "hydrogen_bonds_accepted": 0, "angle_from_the_leaving_atom": 176}, {"atoms": "Sn6–O10", "group": "O(P)", "length_ang": 2.161, "bond_order": 0.39, "charge": -1.02, "hydrogen_bonds_accepted": 0, "angle_from_the_leaving_atom": 88}, {"atoms": "Sn6–O12", "group": "O(P)", "length_ang": 2.22, "bond_order": 0.32, "charge": -1.0, "hydrogen_bonds_accepted": 1, "angle_from_the_leaving_atom": 88}], "other_changing_bonds": [{"atoms": "O5–H22", "length_ang": 1.498, "bond_order": 0.2}, {"atoms": "O15–H25", "length_ang": 1.308, "bond_order": 0.34}, {"atoms": "O16–H22", "length_ang": 1.046, "bond_order": 0.62}, {"atoms": "O16–H25", "length_ang": 1.134, "bond_order": 0.49}]}, {"from": "an intermediate with the bond whole, and a new group other than water on the metal", "to": "an intermediate with the bond whole, and a new group other than water on the metal", "point": "saddle 4", "what": "Between the two ends of its descents, Sn6–O12 breaks.", "unstable_mode_per_cm": "46i", "that_mode_mostly_changes": ["Sn6–O12"], "free_energy_at_25_C_kJ_per_mol": {"ωB97M-V": -101.4, "PBE0-D3(BJ)": -91.2, "r²SCAN-D4": -116.4, "LC-ωPBE-D3(BJ)": -102.9, "ωB97M-V in C-PCM": -111.4}, "energy_without_thermal_terms_by_ωB97M-V_kJ_per_mol": -190.0, "centre": "Sn6", "centre's_charge": 2.06, "centre's_neighbours": [{"atoms": "Sn6–O5", "group": "O(Sn), which leaves", "length_ang": 2.0, "bond_order": 0.59, "charge": -1.02, "hydrogen_bonds_accepted": 1}, {"atoms": "Sn6–O7", "group": "OH", "length_ang": 2.019, "bond_order": 0.6, "charge": -0.87, "hydrogen_bonds_accepted": 1, "angle_from_the_leaving_atom": 89}, {"atoms": "Sn6–F8", "group": "F", "length_ang": 1.967, "bond_order": 0.53, "charge": -0.65, "hydrogen_bonds_accepted": 0, "angle_from_the_leaving_atom": 97}, {"atoms": "Sn6–F9", "group": "F", "length_ang": 1.997, "bond_order": 0.49, "charge": -0.66, "hydrogen_bonds_accepted": 0, "angle_from_the_leaving_atom": 170}, {"atoms": "Sn6–O10", "group": "O(P)", "length_ang": 2.044, "bond_order": 0.52, "charge": -1.0, "hydrogen_bonds_accepted": 0, "angle_from_the_leaving_atom": 90}, {"atoms": "Sn6–O12", "group": "O(P)", "length_ang": 3.21, "bond_order": 0.03, "charge": -1.04, "hydrogen_bonds_accepted": 1, "angle_from_the_leaving_atom": 81}], "other_imaginary_modes_counted_as_real_per_cm": ["142i"]}, {"from": "the reactants' complex", "to": "an intermediate with the bond whole, and a new group other than water on the metal", "point": "saddle 5", "what": "Between the two ends of its descents, Sn6–O12 forms.", "unstable_mode_per_cm": "66i", "that_mode_mostly_changes": ["Sn6–O12"], "free_energy_at_25_C_kJ_per_mol": {"ωB97M-V": -77.4, "PBE0-D3(BJ)": -65.5, "r²SCAN-D4": -91.2, "LC-ωPBE-D3(BJ)": -76.4, "ωB97M-V in C-PCM": -87.7}, "energy_without_thermal_terms_by_ωB97M-V_kJ_per_mol": -166.4, "centre": "Sn6", "centre's_charge": 2.06, "centre's_neighbours": [{"atoms": "Sn6–O5", "group": "O(Sn), which leaves", "length_ang": 1.991, "bond_order": 0.64, "charge": -1.0, "hydrogen_bonds_accepted": 1}, {"atoms": "Sn6–O7", "group": "OH₂", "length_ang": 2.149, "bond_order": 0.39, "charge": -0.74, "hydrogen_bonds_accepted": 0, "angle_from_the_leaving_atom": 90}, {"atoms": "Sn6–F8", "group": "F", "length_ang": 1.968, "bond_order": 0.54, "charge": -0.63, "hydrogen_bonds_accepted": 0, "angle_from_the_leaving_atom": 145}, {"atoms": "Sn6–F9", "group": "F", "length_ang": 1.987, "bond_order": 0.51, "charge": -0.65, "hydrogen_bonds_accepted": 0, "angle_from_the_leaving_atom": 91}, {"atoms": "Sn6–O12", "group": "O(P)", "length_ang": 3.173, "bond_order": 0.05, "charge": -1.06, "hydrogen_bonds_accepted": 1, "angle_from_the_leaving_atom": 76}, {"atoms": "Sn6–O15", "group": "OH", "length_ang": 2.001, "bond_order": 0.62, "charge": -0.88, "hydrogen_bonds_accepted": 1, "angle_from_the_leaving_atom": 104}]}], "net_reaction": {"about": "That bond's reaction with the neutral reagent, between separate molecules in the continuum with no explicit water, each at 1 mol/L but for water, which is pure. Against eight measured equilibria, ωB97M-V's net reactions are 28 kJ/mol (109%) too favourable for the four in which HF replaces a borate's OH, and 6 (47%) off on average for the rest.", "smiles": "O=P(O)(O)O + [OH][Sn]([OH])([OH])[O][Sn]([OH])([F])[F] >> O=P(O)(O)[O][Sn]([OH])([F])[F] + [OH][Sn]([OH])([OH])[OH]", "free_energy_at_25_C_kJ_per_mol": {"ωB97M-V": -7.5, "PBE0-D3(BJ)": -6.6, "r²SCAN-D4": -5.0, "LC-ωPBE-D3(BJ)": -9.2, "CCSD(T)": -4.3, "ωB97M-V in C-PCM": -4.0}, "energy_without_thermal_terms_by_ωB97M-V_kJ_per_mol": 8.6}, "other_saddles_or_held_points": {"about": "These are the structures' own B3LYP-D4 energies, with no thermal terms, above the reactants' complex. None is on the paths above.", "list": [{"between": ["intermediate 1", "an intermediate with the bond whole, and a new group other than water on the metal"], "is_a_saddle": true, "energy_kJ_per_mol": 31.5, "changing_bonds_ang": ["O–H 1.06", "O–H 1.42", "O–H 1.14", "O–H 1.29"]}, {"between": ["the reactants' complex", "an intermediate with the bond whole, and a new group other than water on the metal"], "is_a_saddle": true, "energy_kJ_per_mol": 34.5, "changing_bonds_ang": ["Sn–O 3.27"]}, {"between": ["intermediate 1", "an intermediate with the bond whole, and a new group other than water on the metal"], "is_a_saddle": true, "energy_kJ_per_mol": 36.9, "changing_bonds_ang": ["Sn–O 2.36", "O–H 1.16", "O–H 1.28", "O–H 1.06", "O–H 1.45"]}, {"between": ["the products' complex", "an intermediate with the bond whole, and a new group other than water on the metal"], "is_a_saddle": true, "energy_kJ_per_mol": 46.0, "changing_bonds_ang": ["O–Sn 3.33"]}, {"between": ["an intermediate with the bond whole, and a new group other than water on the metal", "an intermediate with the bond whole, and a new group other than water on the metal"], "is_a_saddle": true, "energy_kJ_per_mol": 47.2, "changing_bonds_ang": ["O–H 1.19", "O–H 1.24"]}, {"between": ["the reactants' complex", "an intermediate with the bond whole, and a new group other than water on the metal"], "is_a_saddle": true, "energy_kJ_per_mol": 52.5, "changing_bonds_ang": ["Sn–O 3.18"]}]}, "starts_in_the_search": 10658, "doubts": ["Some of these results are doubtful; see the notes after them."], "series": ["M(OH)F₂–OM(OH)₃, in which what changes is the element M", "Sn(OH)F₂–OSn(OH)₃ with each etchant"], "structures_ang": {"the separate cluster": ["O -2.413 0.898 -1.633", "Sn -1.031 -0.276 -0.866", "O -1.092 -1.823 -2.082", "O -1.227 -0.654 1.080", "O 0.736 0.644 -0.894", "Sn 1.937 0.837 0.630", "O 1.206 0.173 2.323", "F 3.650 0.002 0.233", "F 2.520 2.685 0.798", "H -2.528 1.710 -1.109", "H -0.416 -2.485 -1.855", "H -1.660 -1.507 1.259", "H 0.316 -0.203 2.116"], "the reactants' complex": ["O 0.668 1.380 -2.522", "Sn -0.339 1.700 -0.805", "O -0.386 3.711 -0.872", "O 0.292 -2.724 0.905", "O -0.397 -0.445 -0.798", "Sn 1.094 -1.915 -0.768", "O 2.248 -0.595 0.498", "F 2.700 -3.077 -0.843", "F 0.125 -3.037 -2.090", "O -2.919 0.692 1.950", "P -2.008 -0.437 2.554", "O -0.569 0.148 2.824", "O -1.874 -1.472 1.368", "O -2.577 -0.984 3.803", "O 1.988 -0.798 -2.378", "O 0.726 1.452 0.913", "O -2.309 1.541 -0.447", "H 1.521 0.102 -2.547", "H 0.428 4.079 -1.253", "H 0.226 -3.692 0.854", "H -2.682 1.021 1.019", "H -1.144 -0.743 -0.234", "H 3.125 -0.353 0.154", "H 2.040 -1.272 -3.226", "H 1.763 0.266 0.734", "H -1.028 -2.052 1.319", "H -0.108 0.637 2.076", "H 1.084 2.283 1.268", "H 1.068 2.188 -2.883", "H -2.756 2.395 -0.576"], "saddle 1": ["O 1.454 0.527 3.254", "Sn 0.979 1.227 1.443", "O 2.959 0.889 0.600", "O -1.113 1.367 1.880", "O 0.549 -0.746 0.708", "Sn 0.850 -1.899 -0.984", "O 1.940 -3.475 -0.494", "F -0.925 -2.747 -0.424", "F 2.553 -0.821 -1.255", "O -2.819 0.872 0.106", "P -2.540 0.174 -1.195", "O -2.995 -1.348 -1.171", "O -1.105 0.242 -1.683", "O -3.544 0.819 -2.251", "O 0.360 -1.760 -2.894", "O 1.354 3.159 1.777", "O 0.519 1.789 -0.556", "H -3.480 0.450 -3.149", "H 3.613 0.574 1.250", "H -1.380 0.886 2.683", "H 1.460 -0.444 3.273", "H -1.804 1.141 1.132", "H -2.272 -1.964 -0.876", "H -0.313 -1.051 -2.924", "H 2.945 0.224 -0.150", "H -0.239 -1.093 1.167", "H 1.518 3.318 2.721", "H 1.380 -4.235 -0.266", "H -0.182 1.199 -1.047", "H 0.280 2.723 -0.677"], "intermediate 1": ["O -1.729 -2.805 -0.370", "Sn -0.837 -1.168 0.858", "O -1.243 -2.205 2.516", "O -2.530 -0.102 0.505", "O -0.191 -0.388 -0.974", "Sn 1.535 0.676 -1.576", "O 2.398 -1.150 -1.341", "F 0.958 0.430 -3.462", "F 3.142 1.689 -2.158", "O -2.042 2.092 -0.840", "P -0.749 2.950 -0.537", "O -0.427 2.750 1.000", "O 0.433 2.396 -1.380", "O -0.998 4.385 -0.821", "O 2.247 1.049 0.469", "O 0.977 -2.342 0.505", "O 0.204 0.305 1.829", "H -1.097 -3.315 -0.908", "H -1.784 -2.987 2.320", "H -3.070 0.014 1.304", "H -2.439 -2.523 -0.975", "H -2.222 1.269 -0.274", "H -0.241 1.818 1.325", "H 2.394 1.993 0.651", "H 1.613 -1.937 -0.184", "H -0.940 -0.185 -1.558", "H 1.493 -2.548 1.303", "H 3.350 -1.086 -1.160", "H 0.243 0.187 2.792", "H 1.551 0.739 1.141"], "held point 1": ["O -2.273 -1.881 0.170", "Sn -1.134 -0.751 1.692", "O -1.008 -2.281 2.975", "O -2.748 -0.089 2.688", "O -1.118 0.761 0.320", "Sn 1.975 1.372 -0.749", "O 3.771 1.783 -1.463", "F 0.946 2.895 -1.529", "F 2.640 -0.306 0.166", "O -1.370 0.574 -2.177", "P -0.249 -0.473 -2.492", "O -0.269 -0.664 -4.059", "O 1.124 0.122 -2.113", "O -0.512 -1.806 -1.856", "O 1.614 2.010 1.122", "O 0.516 -1.751 0.615", "O 0.396 0.394 2.725", "H -1.800 -1.899 -0.710", "H -0.291 -2.881 2.717", "H -3.108 0.709 2.270", "H -3.167 -1.533 0.004", "H -1.391 0.741 -1.158", "H -0.040 0.123 -4.586", "H 1.132 2.855 1.120", "H 1.369 -1.242 0.574", "H -0.994 1.638 0.715", "H 0.281 -1.919 -0.339", "H 3.753 2.583 -2.014", "H 1.035 -0.115 3.253", "H 0.919 1.030 2.119"], "the products' complex": ["O 1.418 1.630 -0.766", "Sn 1.068 -0.196 -1.809", "O -2.070 1.061 2.653", "O -0.411 0.675 -2.885", "O 2.472 -0.073 -3.212", "Sn -0.218 -0.032 2.238", "O 0.747 1.659 1.640", "F 0.220 0.270 4.161", "F -1.343 -1.619 2.665", "O -2.351 -1.736 -0.918", "P -2.326 -0.285 -0.297", "O -2.532 0.743 -1.467", "O -0.869 -0.078 0.226", "O -3.390 -0.109 0.730", "O 1.405 -1.233 1.893", "O 2.356 -1.009 -0.343", "O 0.080 -1.947 -1.902", "H 1.159 1.657 0.262", "H -2.762 0.741 1.994", "H -1.735 0.780 -2.109", "H -2.002 2.028 2.555", "H 3.335 -0.387 -2.895", "H -0.162 1.560 -3.200", "H 0.985 2.394 -1.187", "H -1.462 -1.948 -1.352", "H 1.231 -2.166 2.101", "H 1.465 1.918 2.240", "H 1.944 -1.132 0.662", "H 0.556 -2.647 -1.425", "H 3.190 -0.515 -0.255"], "intermediate 2": ["O 2.039 1.576 2.492", "Sn 1.294 0.852 0.784", "O -0.348 2.270 0.653", "O 2.419 -0.995 0.834", "O 0.360 -0.070 -0.821", "Sn -0.699 -1.862 -1.119", "O 0.821 -2.763 -0.143", "F -0.032 -1.959 -2.979", "F -1.795 -3.508 -1.326", "O -2.358 -0.611 -1.625", "P -2.788 -0.256 -0.168", "O -1.864 -1.253 0.627", "O -4.310 -0.658 0.048", "O -2.662 1.174 0.241", "O 2.470 1.806 -0.547", "O 0.835 1.685 -2.740", "O -0.036 -0.237 2.135", "H 2.771 2.190 2.317", "H -1.265 1.846 0.494", "H 2.781 -1.226 1.707", "H 0.546 -3.534 0.379", "H 1.250 1.320 -3.537", "H -0.433 2.858 1.424", "H -4.536 -1.563 -0.230", "H 1.580 1.946 -2.151", "H 2.897 2.584 -0.156", "H 0.427 0.508 -1.638", "H 1.847 -1.785 0.514", "H -0.377 0.310 2.863", "H -0.833 -0.642 1.666"], "saddle 2": ["O 1.982 1.617 2.492", "Sn 1.293 0.788 0.805", "O -0.302 2.226 0.542", "O 2.436 -1.060 1.002", "O 0.364 -0.159 -0.807", "Sn -0.531 -1.985 -1.246", "O 0.662 -2.755 0.150", "F -1.443 -3.722 -1.566", "F 0.215 -1.956 -3.061", "O -2.299 -1.022 -1.330", "P -2.810 -0.242 -0.047", "O -2.237 -0.954 1.163", "O -4.400 -0.401 -0.100", "O -2.549 1.236 -0.145", "O 2.545 1.622 -0.540", "O 0.867 1.577 -2.719", "O -0.015 -0.297 2.104", "H 2.726 2.214 2.310", "H -1.219 1.826 0.276", "H 1.861 -1.840 0.705", "H 0.587 -3.718 0.248", "H 0.403 0.452 -1.607", "H -0.448 2.808 1.307", "H -4.714 -1.321 -0.058", "H 1.587 1.867 -2.112", "H 3.042 2.362 -0.156", "H 0.254 2.327 -2.765", "H 3.245 -1.084 0.462", "H -0.145 0.145 2.960", "H -0.957 -0.550 1.731"], "saddle 3": ["O 2.177 1.722 2.181", "Sn 1.242 0.810 0.672", "O -0.369 2.283 0.592", "O 2.457 -0.986 0.782", "O 0.364 -0.042 -0.905", "Sn -0.644 -1.781 -1.132", "O 0.875 -2.754 -0.190", "F -0.080 -1.949 -3.032", "F -1.737 -3.446 -1.291", "O -2.398 -0.608 -1.599", "P -2.801 -0.270 -0.135", "O -1.851 -1.243 0.651", "O -4.315 -0.700 0.112", "O -2.699 1.166 0.274", "O 2.484 1.807 -0.659", "O 1.362 1.329 -2.735", "O -0.030 -0.230 2.150", "H 1.821 1.459 3.045", "H -1.292 1.862 0.470", "H 2.814 -1.195 1.662", "H 0.606 -3.554 0.288", "H 0.793 0.681 -2.144", "H -0.421 2.870 1.366", "H -4.520 -1.614 -0.151", "H 1.975 1.713 -1.861", "H 2.721 2.710 -0.393", "H 0.773 2.039 -3.043", "H 1.894 -1.788 0.467", "H -0.363 0.348 2.859", "H -0.838 -0.641 1.698"], "saddle 4": ["O 2.154 1.731 2.119", "Sn 1.136 0.758 0.715", "O -0.418 2.251 0.605", "O 2.530 -0.912 0.720", "O 0.302 -0.053 -0.880", "Sn -0.527 -1.834 -1.256", "O 0.988 -2.719 -0.257", "F -0.128 -1.864 -3.182", "F -1.468 -3.595 -1.292", "O -2.379 -0.969 -1.222", "P -2.890 -0.245 0.080", "O -2.291 -0.958 1.279", "O -4.480 -0.447 0.052", "O -2.681 1.247 0.026", "O 2.408 1.852 -0.657", "O 1.065 1.603 -2.850", "O -0.036 -0.335 2.157", "H 1.853 1.494 3.011", "H -1.353 1.857 0.379", "H 2.945 -1.107 1.578", "H 0.819 -3.635 0.015", "H 1.525 1.142 -3.568", "H -0.514 2.804 1.400", "H -4.760 -1.379 0.062", "H 2.015 1.890 -1.594", "H 2.654 2.754 -0.388", "H 0.630 0.892 -2.312", "H 2.027 -1.746 0.415", "H -0.125 0.106 3.019", "H -1.000 -0.582 1.827"], "saddle 5": ["O -0.354 -2.563 -1.410", "Sn 1.052 -1.008 -0.696", "O 2.447 0.351 0.199", "O 2.520 -1.979 -1.644", "O -0.325 -0.451 0.655", "Sn -2.251 -0.102 0.289", "O -1.691 1.370 -1.173", "F -3.759 1.121 0.608", "F -2.759 -0.988 1.994", "O 0.530 3.798 2.639", "P 0.310 2.630 1.570", "O -1.034 2.764 0.902", "O 1.521 2.645 0.670", "O 0.337 1.317 2.480", "O -2.733 -1.474 -1.086", "O 1.617 -2.424 0.922", "O 0.475 0.343 -2.114", "H -1.321 -2.276 -1.388", "H 2.103 1.320 0.374", "H 2.690 -1.575 -2.511", "H -0.164 -2.886 -2.308", "H -0.252 4.000 3.180", "H -0.853 1.037 -1.657", "H -3.440 -2.073 -0.792", "H 3.296 0.409 -0.271", "H 0.151 0.514 1.904", "H 1.938 -3.299 0.640", "H 0.919 -2.580 1.583", "H 0.409 -0.048 -3.000", "H -1.379 2.108 -0.560"]}, "notes_on_the_results": {"doubts": ["For saddle 4: a further imaginary mode of 142i cm⁻¹ remained, though it was pushed along that mode and relaxed again.", "The highest point of the climb is held point 1, and no saddle, so the barrier is only a rough one."]}, "run_times": ["search by a learned potential (OrbMol-v2) plus a model of solvation (30 atoms): 647 s on 32 vCPUs (Intel Xeon).", "convergence of saddles, with the descents to their ends, by B3LYP-D4 in C-PCM water, in PySCF, 15 runs (30 atoms): 611 to 1,891 s each on 16 vCPUs (AMD EPYC, Intel Xeon).", "relaxation of the lowest candidates by B3LYP-D4 in C-PCM water, in PySCF, 7 runs (30 atoms): 566 to 1,365 s each on 16 vCPUs (AMD EPYC, Intel Xeon).", "search by a learned potential (OrbMol-v2) plus a model of solvation, 7 runs (12 to 30 atoms): 67 to 2,871 s each on 16 vCPUs (AMD EPYC, Intel Xeon).", "vibrations by B3LYP-D4 in C-PCM water, in PySCF, 12 runs (30 atoms): 1,216 to 2,652 s each on 32 vCPUs (AMD EPYC, Intel Xeon).", "def2-TZVPD single points in PySCF, in four functionals in SMD water, and in ωB97M-V also in C-PCM and a vacuum, 16 runs (30 atoms): 1,097 to 2,761 s each on 8 vCPUs (AMD EPYC, Intel Xeon).", "relaxed scan of a bond by B3LYP-D4 in C-PCM water, in PySCF (30 atoms): 1,177 s on 16 vCPUs (Intel Xeon).", "relaxation of the lowest candidates by B3LYP-D4 in C-PCM water, in PySCF, 3 runs (12 to 13 atoms): 207 to 306 s each on 8 vCPUs (AMD EPYC, Intel Xeon).", "vibrations by B3LYP-D4 in C-PCM water, in PySCF, 4 runs (12 to 17 atoms): 155 to 213 s each on 16 vCPUs (AMD EPYC).", "relaxation of the lowest candidates by B3LYP-D4 in C-PCM water, in PySCF, 4 runs (8 to 17 atoms): 66 to 276 s each on 4 vCPUs (AMD EPYC, Intel Xeon).", "def2-TZVPD single points in PySCF, in four functionals in SMD water, and in ωB97M-V also in C-PCM and a vacuum, 6 runs (8 to 17 atoms): 89 to 385 s each on 4 vCPUs (AMD EPYC, Intel Xeon).", "search by a learned potential (OrbMol-v2) plus a model of solvation, 2 runs (8 to 9 atoms): 143 to 161 s each on 4 vCPUs (AMD EPYC).", "vibrations by B3LYP-D4 in C-PCM water, in PySCF, 2 runs (8 to 9 atoms): 79 to 149 s each on 4 vCPUs (AMD EPYC, Intel Xeon)."]}